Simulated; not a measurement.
{"formula": "Na3AgZr2Se6", "space_group": "C2/m", "property": "effective masses", "method": {"name": "r²SCAN without spin–orbit coupling or phonons, as the bare bands' conductivity masses, averaged over each edge's carriers at 300 K", "program": "The DFT code and BoltzTraP2 26.3.1", "known_error": "In our tests against HSE06 with spin–orbit coupling, r²SCAN's mean masses were 8% off for the electrons of 12 semiconductors and 13% off for the holes of nine, which were mostly too light."}, "notes": ["A carrier's mass is the harmonic mean over directions.", "The distance to the next band is the least at one k-point, among the states within 0.1 eV of the edge.", "Coordinates of k are in the reciprocal axes of the conventional cell.", "The remaining notes are on the crystal's structure and ground state.", "r²SCAN puts Cu's and Ag's filled d levels too high, so such a compound's gap is typically 0.6 to 1.1 eV too narrow, and can close."], "values": {"electron_mass_mₑ": 0.88, "electron_masses_by_direction_mₑ": {"along b": 0.68, "at 17° from [101]": 0.74, "at 15° from [10−1]": 1.7}, "electron_density_of_states_mass_mₑ": 1.1, "effective_density_of_conduction_states_at_300_K_per_cm3": 2.7e+19, "conduction_bottom_at": "zone-boundary point k = (0, 1, 0)", "distance_to_the_next_conduction_band_eV": 0.13, "hole_mass_mₑ": 0.65, "hole_masses_by_direction_mₑ": {"at 9° from a": 0.46, "along b": 0.57, "at 9° from the normal to the ab plane": 1.5}, "hole_density_of_states_mass_mₑ": 0.71, "effective_density_of_valence_states_at_300_K_per_cm3": 1.5e+19, "valence_top_at": "zone-boundary point k = (0, 1, 0)", "distance_to_the_next_valence_band_eV": 0.34}, "structure": {"cell": {"a": 6.901, "b": 11.968, "c": 7.247, "beta": 108.62}, "sites": [["Na", "2a", 0, 0, 0], ["Na", "4g", 0, 0.3424, 0], ["Ag", "2d", 0, 0.5, 0.5], ["Zr", "4h", 0, 0.1687, 0.5], ["Se", "4i", 0.2198, 0, 0.7228], ["Se", "8j", 0.2462, 0.178, 0.2745]], "relaxed_in": "r²SCAN", "starting_structure": "a calculated one from the Alexandria database"}, "ground_state": {"method": "r²SCAN", "program": "dft", "energy_above_hull_meV_per_atom": 18, "magnetic_order": "none"}, "run_times": {"this_property": ["r²SCAN single point with band energies, 5 runs (12 atoms, 36 k-points): from 9 s (bands at 64 k-points) to 20 s (bands at 320 k-points) on 16 vCPUs, summing to 68 s.", "BoltzTraP2, band interpolation and Boltzmann transport (12 atoms, 7 bands, 584 irreducible k-points): 6 s on 4 vCPUs (AMD EPYC).", "Together these used 19 vCPU-minutes."]}}